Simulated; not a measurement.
{"formula": "W6MoCr", "space_group": "P4/mmm", "property": "relaxed structure and formation energy", "method": {"name": "r²SCAN", "program": "dft", "known_error": "On alloys and other crystals with few anions or none in our tests, it missed measured formation enthalpies by 0.05 eV per atom and volumes by 1.5% on average. Its competing phases and elements may have used any of our builds. Put on one zero, their energies agreed within 0.13 meV per atom in nine of ten, but about one magnetic run in fifty ended in another state."}, "notes": ["A learned potential took the relaxation's first steps, and DFT finished it. No distortion of lower symmetry was looked for, except any that an order of spins or orbitals brings, so the crystal may be unstable against one.", "The values with spin–orbit coupling rest on a further run, with no atom moved. All the others leave it out.", "The hull is built from a list of measured and predicted phases of these elements, in the same method. Most of those were relaxed by a learned potential and then loosely by DFT, which in a few left the potential's cell as it was.", "In our tests the cohesive energies of 22 transition metals missed by 0.4 eV per atom on average, and a compound carries its elements' errors in proportion.", "The states at the Fermi level are averaged over about 0.1 eV.", "A label such as W1 counts that element's sites, in the structure's order.", "The formation energy is relative to bcc W, bcc Mo and antiferromagnetic bcc Cr.", "Our list of phases has no other structure of this formula, so none was compared.", "r²SCAN puts the magnetic metals Cr, Fe and Co too low in energy beside many of their compounds, so one that has been made can seem unstable, most of all where that element is among its competing phases. In our tests, the formation energies of CoSb, Co₂P, Zr₂Co, HfCo₂, FeGe, FeSi and Cr₃Si lay about 0.1 to 0.2 eV per atom above measured ones, but those of Pt's alloys with Cr or Fe (CrPt₃, FePt, FePt₃ and Fe₃Pt) lay about as far below."], "structure": {"cell": {"a": 4.43, "c": 6.269}, "sites": [["W", "1a", 0, 0, 0], ["W", "1d", 0.5, 0.5, 0.5], ["W", "4i", 0, 0.5, 0.2462], ["Mo", "1b", 0, 0, 0.5], ["Cr", "1c", 0.5, 0.5, 0]], "relaxed_in": "r²SCAN", "before_relaxation": {"source": "a calculated one from the Open Quantum Materials Database", "space_group": "P4/mmm", "cell": {"a": 4.45, "c": 6.296}, "sites": [["W", "1a", 0, 0, 0], ["W", "1d", 0.5, 0.5, 0.5], ["W", "4i", 0, 0.5, 0.2468], ["Mo", "1b", 0, 0, 0.5], ["Cr", "1c", 0.5, 0.5, 0]]}}, "values": {"formation_energy_eV_per_atom": 0.071, "energy_above_hull_meV_per_atom": 73, "cohesive_energy_eV_per_atom": 7.04, "band_gap_eV": 0.0, "states_at_fermi_level_per_eV_per_atom": 0.5, "unenhanced_sommerfeld_coefficient_mJ_per_K2_per_mol_of_atoms": 1.18, "density_g_per_cm3": 16.88, "volume_Å3_per_atom": 15.38, "magnetic_order": "none", "list_of_orders": [{"order": "parallel spins (0.6 μB on Cr)", "energy_meV_per_magnetic_atom": -11.2}, {"order": "no moments", "energy_meV_per_magnetic_atom": 0}], "formation_energy_with_spin_orbit_eV_per_atom": 0.079, "band_gap_with_spin_orbit_eV": 0.0, "states_at_fermi_level_with_spin_orbit_per_eV_per_atom": 0.46, "dimensions_of_bonding": 3, "is_polar": false, "nearest_neighbours_Å": {"W–Cr": 2.7, "W–W": 2.7, "W–Mo": 2.73}, "neighbours": {"W1": "8 W at 2.70 Å, 4 Cr at 3.13 Å and 2 Mo at 3.13 Å", "W2": "8 W at 2.73 Å, 4 Mo at 3.13 Å and 2 Cr at 3.13 Å", "W3": "10 W (4 at 2.70 to 2.73 and 6 at 3.09 to 3.18 Å), 2 Cr at 2.70 Å and 2 Mo at 2.73 Å", "Mo": "14 W (8 at 2.73 and 6 at 3.13 Å)", "Cr": "14 W (8 at 2.70 and 6 at 3.13 Å)"}, "lowest_mixture_of_other_formulas": [{"formula": "W7Mo", "space_group": "R-3m", "share_of_atoms": 0.833, "formation_energy_eV_per_atom": -0.003, "structure_is_from": "Alexandria"}, {"formula": "Cr", "share_of_atoms": 0.125}, {"formula": "WMo", "space_group": "Pm-3m", "share_of_atoms": 0.042, "formation_energy_eV_per_atom": -0.008, "structure_is_from": "OQMD"}], "energy_above_that_mixture_meV_per_atom": 73}, "notes_on_the_results": {"notes": ["This is the lowest state found from six collinear starts. The list's distances and energies, per Cr, are from rougher runs with fewer k-points, on the structure relaxed from parallel spins. With the two compared states relaxed and with the full k-points, none of them keeps its moments."]}, "run_times": {"relaxation_and_ground_state": ["The learned potential PET-OMat, first guess at the structure, which DFT may not use (8 atoms): 11 s on 4 vCPUs (AMD EPYC).", "r²SCAN single point, 12 runs: from 8 s (8 atoms, 256 k-points, light settings) to 81 s (8 atoms, 720 k-points, spin-polarised) on 4 vCPUs, summing to 7.2 min.", "r²SCAN relaxation (8 atoms, 294 k-points, 4 steps): 12 s on 4 vCPUs (AMD EPYC).", "r²SCAN relaxation, 8 runs (8 atoms): from 8 s (720 k-points, 4 steps) to 19 s (256 k-points, spin-polarised, 8 steps) on 16 vCPUs (AMD EPYC), summing to 95 s.", "r²SCAN single point, 5 runs (spin-polarised, light settings): from 28 s (8 atoms, 216 k-points) to 1.7 min (16 atoms, 128 k-points) on 4 vCPUs (AMD EPYC), summing to 5.2 min.", "r²SCAN single point, 8 runs (spin-polarised): from 25 s (16 atoms, 128 k-points, light settings) to 4.0 min (8 atoms, 720 k-points) on 16 vCPUs (AMD EPYC), summing to 17 min.", "r²SCAN relaxation, 6 runs (spin-polarised): from 90 s (16 atoms, 147 k-points, 8 steps) to 7.0 min (8 atoms, 720 k-points, 5 steps) on 16 vCPUs (AMD EPYC), summing to 17 min.", "r²SCAN single point with band energies (8 atoms, 392 k-points, bands at 186 k-points): 14 s on 4 vCPUs (AMD EPYC).", "r²SCAN single point with density of states (8 atoms, 245 k-points, 1,960-point k-mesh for the density of states): 10 s on 4 vCPUs (AMD EPYC).", "r²SCAN+SOC single point with density of states (8 atoms, 245 k-points, 1,960-point k-mesh for the density of states): 25 s on 16 vCPUs (AMD EPYC).", "Together these used 10 vCPU-hours."]}}